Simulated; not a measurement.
{"formula": "SrCa2Pt2", "space_group": "Cmc2_1", "property": "relaxed structure and formation energy", "method": {"name": "r²SCAN", "program": "our DFT code", "known_error": "On alloys and other crystals with few anions or none in our tests, it missed measured formation enthalpies by 0.05 eV per atom and volumes by 1.5% on average. Its competing phases and elements may have used any of our builds. Put on one zero, their energies agreed within 0.13 meV per atom in nine of ten, but about one magnetic run in fifty ended in another state."}, "notes": ["The values with spin–orbit coupling rest on a further run, with no atom moved. All the others leave it out. In our tests on six compounds, our DFT code and VASP differed by 0.01 eV per atom on average in the coupling's effect on the formation energy.", "The hull is built from a list of measured and predicted phases of these elements, in the same method. Most of those were relaxed by a learned potential and then loosely by DFT, which in a few left the potential's cell as it was.", "In our tests the cohesive energies of 22 transition metals missed by 0.4 eV per atom on average, and a compound carries its elements' errors in proportion.", "The states at the Fermi level are averaged over about 0.1 eV.", "A label such as Ca1 counts that element's sites, in the structure's order.", "The formation energy is relative to fcc Sr (ferromagnetic in r²SCAN, unlike the real metal; the moments lower that metal by about 8 meV per Sr atom), fcc Ca and fcc Pt."], "structure": {"cell": {"a": 4.362, "b": 13.594, "c": 9.079}, "sites": [["Sr", "4a", 0, 0.0937, 0], ["Ca", "4a", 0, 0.1852, 0.3815], ["Ca", "4a", 0, 0.3854, 0.1502], ["Pt", "4a", 0, 0.2643, 0.6823], ["Pt", "4a", 0, 0.4445, 0.8329]], "relaxed_in": "r²SCAN", "before_relaxation": {"source": "a calculated one from the Alexandria database", "space_group": "Cmc2_1", "cell": {"a": 4.302, "b": 13.802, "c": 9.207}, "sites": [["Sr", "4a", 0, 0.0918, 0], ["Ca", "4a", 0, 0.1865, 0.3764], ["Ca", "4a", 0, 0.3846, 0.1467], ["Pt", "4a", 0, 0.2663, 0.6729], ["Pt", "4a", 0, 0.4466, 0.8294]]}}, "values": {"formation_energy_eV_per_atom": -0.819, "energy_above_hull_meV_per_atom": 60, "cohesive_energy_eV_per_atom": 4.28, "band_gap_eV": 0.0, "states_at_fermi_level_per_eV_per_atom": 0.2, "unenhanced_sommerfeld_coefficient_mJ_per_K2_per_mol_of_atoms": 0.48, "density_g_per_cm3": 6.88, "volume_Å3_per_atom": 26.92, "magnetic_order": "none", "formation_energy_with_spin_orbit_eV_per_atom": -0.771, "band_gap_with_spin_orbit_eV": 0.0, "states_at_fermi_level_with_spin_orbit_per_eV_per_atom": 0.23, "dimensions_of_bonding": 3, "is_polar": true, "nearest_neighbours_Å": {"Pt–Pt": 2.8, "Ca–Pt": 2.84, "Sr–Pt": 3.34}, "neighbours": {"Sr": "7 Pt at 3.34 to 3.76 Å and 8 Ca at 3.68 to 3.94 Å", "Ca1": "5 Pt (2 at 2.84, 2 at 2.92 and 1 at 2.94 Å), 3 Ca (2 at 3.41 and 1 at 3.44 Å) and 4 Sr (1 at 3.68, 2 at 3.87 and 1 at 3.94 Å)", "Ca2": "4 Pt (1 at 2.85, 1 at 2.99 and 2 at 3.00 Å), 3 Ca (2 at 3.41 and 1 at 3.44 Å) and 4 Sr (2 at 3.83 and 2 at 3.86 Å)", "Pt1": "1 Pt at 2.80 Å, 5 Ca (2 at 2.92, 1 at 2.94 and 2 at 3.00 Å) and 3 Sr (2 at 3.35 and 1 at 3.70 Å)", "Pt2": "1 Pt at 2.80 Å, 4 Ca (2 at 2.84, 1 at 2.85 and 1 at 2.99 Å) and 4 Sr (2 at 3.34 and 2 at 3.76 Å)"}, "lowest_mixture_of_other_formulas": [{"formula": "Sr2Ca3Pt4", "space_group": "P2_1/c", "share_of_atoms": 0.45, "formation_energy_eV_per_atom": -0.931, "structure_is_from": "Alexandria"}, {"formula": "SrCaPt", "space_group": "Pnma", "share_of_atoms": 0.3, "formation_energy_eV_per_atom": -0.775, "structure_is_by_analogy": true}, {"formula": "Ca3Pt2", "space_group": "R-3", "share_of_atoms": 0.25, "formation_energy_eV_per_atom": -0.911, "structure_is_from": "the Materials Project"}], "energy_above_that_mixture_meV_per_atom": 60}, "notes_on_the_results": {"notes": ["DFT reaches this structure both by itself and after a learned potential has taken the relaxation's first steps. No distortion of lower symmetry was looked for, except any that an order of spins or orbitals brings, so the crystal may be unstable against one.", "Another structure of this formula, one built by analogy with a form of Ca₂MgPt₂, in space group Immm, lies 50 meV per atom above the crystal.", "No lower state came from starting with parallel spins.", "It has no gap, as the valence and conduction bands overlap, by at least 0.26 eV.", "With spin–orbit coupling it has no gap, as the valence and conduction bands overlap by at least 0.26 eV. Without it there is none, as they overlap by at least 0.26 eV. The two overlaps come from different k-points, so a change in them needn't all be the coupling's."]}, "run_times": {"relaxation_and_ground_state": ["The learned potential PET-MAD, first guess at the structure, which DFT may not use (10 atoms): 16 s on 4 vCPUs (AMD EPYC).", "Our DFT code, r²SCAN single point, 5 runs (10 atoms): from 12 s (120 k-points, light settings) to 26 s (120 k-points, spin-polarised, light settings) on 4 vCPUs (AMD EPYC), summing to 1.8 min.", "Our DFT code, r²SCAN single point (10 atoms, 400 k-points): 14 s on 16 vCPUs (AMD EPYC).", "Our DFT code, r²SCAN relaxation (10 atoms, 144 k-points, 5 steps): 15 s on 16 vCPUs (AMD EPYC).", "Our DFT code, r²SCAN relaxation (10 atoms, 81 k-points, 4 steps): 21 s on 4 vCPUs (AMD EPYC).", "Our DFT code, r²SCAN single point with band energies, 2 runs (10 atoms, 162 k-points): 23 s (bands at 166 k-points) and 59 s (bands at 503 k-points) on 16 vCPUs (AMD EPYC).", "Our DFT code, r²SCAN single point with band energies, 2 runs (10 atoms, 162 k-points): 30 s (bands at 22 k-points) and 33 s (bands at 32 k-points) on 4 vCPUs (AMD EPYC).", "Our DFT code, r²SCAN single point with density of states (10 atoms, 96 k-points, 768-point k-mesh for the density of states): 19 s on 16 vCPUs (AMD EPYC).", "Our DFT code, r²SCAN+SOC single point with density of states (10 atoms, 96 k-points, 768-point k-mesh for the density of states): 61 s on 16 vCPUs (AMD EPYC).", "Our DFT code, r²SCAN+SOC single point with band energies (10 atoms, 96 k-points, bands at 13 k-points): 22 s on 16 vCPUs (AMD EPYC).", "Together these used 70 vCPU-minutes."]}}